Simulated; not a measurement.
{"formula": "Fr2TlAs", "space_group": "Amm2", "property": "refractive index and optical absorption", "method": {"name": "r²SCAN with spin–orbit coupling, by independent particles, with the shift that would give HSE06's gap without the coupling, and without excitons, local fields or phonons", "program": "dft", "known_error": "In our tests it missed 15 measured gaps of compounds of Tl, Pb or Bi by 0.4 eV on average, mostly too low, and eight refractive indices were 4% too high."}, "notes": ["Each transition is smeared by 0.1 eV, which limits how well an onset is placed.", "The remaining notes are on the crystal's structure and ground state.", "Nearly all the compounds of Fr from which the hull is built are copies of like elements' compounds, so a missing competing phase is likelier than usual."], "caution": "Some of these results are doubtful; see the notes after them.", "structure": {"cell": {"a": 4.435, "b": 5.745, "c": 13.928}, "sites": [["Fr", "2a", 0, 0, 0], ["Fr", "2b", 0.5, 0, 0.3033], ["Tl", "2a", 0, 0, 0.7012], ["As", "2b", 0.5, 0, 0.5795]], "relaxed_in": "r²SCAN+rVV10", "starting_structure": "a guess, made by putting other elements into another crystal's structure, with its cell estimated from like compounds, by learned potentials and a fit to DFT's volumes"}, "values": {"refractive_index_at_long_wavelengths": 3.3, "electronic_permittivity": 10.9, "refractive_index_at_589_nm": 2.76, "refractive_index_at_589_nm_by_polarisation": {"along a": 2.82, "along b": 2.45, "along c": 3.07}, "birefringence_at_long_wavelengths": 0.87, "birefringence_at_589_nm": 0.625, "abbe_number": null, "onset_of_direct_absorption_at_1_per_μm_eV": 0.44, "onset_above_band_gap_eV": 0.04, "onset_of_direct_absorption_at_10_per_μm_eV": 1.31, "direct_absorption_at_589_nm_per_μm": 25, "efficiency_of_an_ideal_solar_cell_0.5_μm_thick_by_direct_absorption_percent": 9.6}, "ground_state": {"method": "r²SCAN+rVV10", "program": "dft", "energy_above_hull_meV_per_atom": 8, "magnetic_order": "none"}, "notes_on_the_results": {"notes": ["Every transition is moved up by 0.15 eV, which without the coupling would make the least direct gap 0.51 eV, as in HSE06. The coupling narrows r²SCAN's least direct gap by 0.11 eV, to 0.25 eV, which the shift makes 0.40 eV. The band gap is taken as 0.40 eV too, since the change in r²SCAN's would leave the one in HSE06 at 0.41 eV, above that direct gap.", "Some polarisation reaches 1 per μm at 0.41 eV, and at 0.55 eV all of them do, a spread of 0.14 eV. By axis, it is first reached at 0.55 eV along a, 0.41 eV along b and 0.41 eV along c.", "Up to 7 eV, the mean ε₂, smoothed by 0.1 eV, has peaks of 3.8 at 0.7 eV, 8.4 at 1.6 eV, 7.2 at 3.6 eV and 4.4 at 6.8 eV.", "Light of 589 nm lies above the direct gap, so the index there is the real part of a complex one, which we haven't tested and which can change fast with the wavelength. The mean index doesn't rise from 656 nm to 486, where it is 2.86 and 2.62, so it has no Abbe number.", "Sunlight (AM1.5G) offers 66.9 mA/cm² above the band gap of 0.40 eV, of which a film 500 nm thick on a mirror, with no reflection at its front, absorbs 66.1. With only the radiative loss of a perfect absorber with that gap, a film's efficiency would be 9.6%.", "Without the coupling, by the same functional and shift, absorption would reach 1 per μm at 0.51 eV, which is 0.02 eV above its band gap of 0.49 eV; at 589 nm the absorption would be 24 per μm and the index 2.83; a film's efficiency would be 14.2%.", "The coupling could be strong enough here to have inverted the bands, which this crystal's symmetry wouldn't show. If it has, this isn't an ordinary insulator's spectrum.", "The onsets share the error of HSE06's gap. In our tests on 27 semiconductors to which it gave under 1 eV, HSE06 missed the measured gap by 0.2 eV on average.", "The remaining notes are on the crystal's structure and ground state.", "In r²SCAN+rVV10, a gap as narrow as this crystal's is often half the real one, or less."]}, "run_times": {"this_property": ["r²SCAN single point, 2 runs (4 atoms): 8 s (48 k-points) and 14 s (224 k-points) on 4 vCPUs (Intel Xeon).", "r²SCAN single point with band energies, 3 runs (4 atoms, 144 k-points): from 19 s (bands at 35 k-points) to 29 s (bands at 137 k-points) on 4 vCPUs (Intel Xeon), summing to 72 s.", "HSE06 single point with band energies (4 atoms, 90 k-points, bands at 10 k-points): 22 s on 16 vCPUs (Intel Xeon).", "r²SCAN+SOC single point with band energies (4 atoms, 80 k-points, with a search for the band edges over many further k-points): 88 s on 16 vCPUs (Intel Xeon).", "r²SCAN+SOC ground state and band symmetries (4 atoms, 6×6×6 k-mesh): 33 s on 16 vCPUs (AMD EPYC).", "r²SCAN+SOC single point with independent-particle optics (4 atoms, 288 k-points, 7,776-point k-mesh for the optics, 60 empty bands): 13 min on 32 vCPUs (AMD EPYC).", "r²SCAN single point with independent-particle optics (4 atoms, 288 k-points, 7,776-point k-mesh for the optics, 30 empty bands): 2.8 min on 16 vCPUs (AMD EPYC).", "r²SCAN single point with independent-particle optics (4 atoms, 200 k-points, 30 empty bands, k·p interpolation between the k-points): 2.8 min on 4 vCPUs (AMD EPYC).", "Together these used 8.7 vCPU-hours."]}}